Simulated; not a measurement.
{"formula": "MoO(PO4)", "space_group": "Cc", "property": "refractive index and optical absorption", "method": {"name": "r²SCAN+U by independent particles, moved to HSE06's gap, without excitons, local fields, phonons or spin–orbit coupling", "program": "dft", "known_error": "We have no test on magnets, and in our tests on 54 other crystals with direct gaps over 1.2 eV, it missed the refractive index measured below the gap by 3% on average."}, "notes": ["Those differ slightly, which adds to the error of any difference between the runs, and can by itself fail a check.", "In a magnet one shift for all transitions is crude, and those within an ion's own shell, which colour many such crystals, are missing.", "The onsets share the error of HSE06's gap. In our one test on a magnet of a 4d or 5d metal HSE06's gap was about 2 eV wider than the measured one, and in 44 magnetic insulators of 3d metals it missed by 0.7 eV on average.", "The remaining notes are on the crystal's structure and ground state.", "The gap in r²SCAN+U may be too narrow, but a U on Mo or W can also open a gap in a crystal that is really a metal.", "r²SCAN+U can choose the wrong magnetic order, or give one to a crystal that really has none.", "A U can give moments to a compound with one d electron that really has none, as it does the metal SrVO₃, and VO₂, whose ions really pair."], "caution": "Some of these results are doubtful; see the notes after them.", "structure": {"cell": {"a": 7.456, "b": 7.125, "c": 7.38, "beta": 117.78}, "sites": [["Mo", "4a", 0, 0.2311, 0], ["P", "4a", 0.2071, 0.3667, 0.7092], ["O", "4a", 0.0513, 0.4933, 0.5417], ["O", "4a", 0.1019, 0.2342, 0.7935], ["O", "4a", 0.2131, 0.1681, 0.212], ["O", "4a", 0.3104, 0.2391, 0.6181], ["O", "4a", 0.3667, 0.4866, 0.8818]], "relaxed_in": "r²SCAN+U (U = 2.7 eV on Mo)", "starting_structure": "a calculated one from the Materials Project"}, "values": {"refractive_index_at_long_wavelengths": 1.99, "electronic_permittivity": 3.95, "refractive_index_at_589_nm": 2.06, "refractive_index_at_589_nm_by_polarisation": {"along b": 1.97, "at 28° from c": 2.03, "at 56° from a": 2.18}, "birefringence_at_long_wavelengths": 0.189, "birefringence_at_589_nm": 0.206, "abbe_number": null, "onset_of_direct_absorption_at_1_per_μm_eV": 3.31, "onset_above_band_gap_eV": 1.01, "onset_of_direct_absorption_at_10_per_μm_eV": 3.8, "direct_absorption_at_589_nm_per_μm": 0, "efficiency_of_an_ideal_solar_cell_0.5_μm_thick_by_direct_absorption_percent": 6.2}, "ground_state": {"method": "r²SCAN+U", "program": "dft", "energy_above_hull_meV_per_atom": 6, "magnetic_order": "antiferromagnetic"}, "notes_on_the_results": {"notes": ["Every transition is moved up by 0.46 eV, which makes the least direct gap 2.31 eV, as in HSE06. That is also its band gap, to within 0.02 eV.", "The transition across r²SCAN+U's least direct gap is weak: its Kane energy 2|p|²/m is 0.02 eV, as a mean over polarisations. The first transition at that point whose mean Kane energy is 1 eV or more lies 2.92 eV higher.", "Direct absorption that is under 1 per μm, but can still matter in a thick piece, begins at the least direct gap of 2.31 eV.", "Some polarisation reaches 1 per μm at 2.78 eV, but from 2.80 to 2.99 eV none does, and only at 3.36 eV do they all. The first polarisation lies at 30° from a and the last nearly perpendicular to the bc plane, 65° apart. In between, the strongest absorption falls back to 0.85 per μm, at 2.94 eV.", "Up to 9 eV, the mean ε₂, smoothed, has peaks of 1.0 at 3.8 eV, 3.1 at 4.8 eV, 4.5 at 5.4 eV and 3.4 at 6.9 eV.", "The mean index rises by 0.0590 from 656 to 486 nm, for an Abbe number of 18.0, which doesn't count, since the crystal absorbs at or near those wavelengths.", "Sunlight (AM1.5G) offers 9.0 mA/cm² above the band gap of 2.30 eV, of which a film 500 nm thick on a mirror, with no reflection at its front, absorbs 3.4. With only the radiative loss of a perfect absorber with that gap, a film's efficiency would be 6.2%.", "A weaker band lies below the main absorption, and the onset at 1 per μm may be either's.", "HSE06 can hold up moments and open a false gap in a compound of a 4d or 5d metal that is really a metal, as many ruthenates and molybdates are.", "The remaining notes are on the crystal's structure and ground state.", "The crystal lies 6 meV per atom above another structure of this formula, one from the Materials Project in space group P4/n."]}, "run_times": {"this_property": ["HSE06 single point with band energies (28 atoms, 3×3×3 k-mesh, bands at 4 k-points, spin-polarised): 96 s on 16 vCPUs (AMD EPYC).", "PBEsol+U single point, 2 runs (28 atoms, 8 k-points, spin-polarised): 7 to 9 s each on 4 vCPUs (AMD EPYC).", "PBEsol+U search for the lowest filling of the orbitals (28 atoms, 8 k-points, spin-polarised, light settings): 56 s on 4 vCPUs (AMD EPYC).", "HSE06 single point with band energies (28 atoms, 3×3×3 k-mesh, bands at 4 k-points, spin-polarised): 4.8 min on 16 vCPUs (AMD EPYC).", "r²SCAN+U single point with independent-particle optics, 2 runs (28 atoms, 120 k-points, spin-polarised): 53 s (1 k-point for the optics, 59 empty bands) and 20 min (98 empty bands) on 16 vCPUs (AMD EPYC).", "Together these used 7.4 vCPU-hours."]}}